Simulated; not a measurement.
{"material": "Al0.67Sc0.33N with Ti on 2.08% of the cation sites and C on 2.08% of the anion sites, stress-free", "series": ["Wurtzites with 1 Ti on cation sites and 1 C on anion sites, in a cell of 48 formula units, stress-free: the host changes", "Al0.67Sc0.33N with 1 X on cation sites and 1 C on anion sites, in a cell of 48 formula units, stress-free: the element X changes", "Al0.67Sc0.33N with n Ti on cation sites and n C on anion sites, in a cell of 48 formula units, stress-free: the number n changes"], "method": "Plane-wave PAW DFT in our DFT code, with static nuclei, in a neutral periodic cell of 48 formula units, Al31Sc16TiCN47. Structures were searched with the learned potential PET-MAD, which also proposed the steps, and relaxed on r²SCAN+rVV10's forces at the k-point (¼, ¼, ¼). Values in r²SCAN, PBEsol and LDA are each relaxed again in that functional, on its own lattice, and HSE06's are single points on the r²SCAN+rVV10 structures. Energies, gaps and charges are taken on four k-points that include Γ, after a search for lower electronic states, which also tries spin in the main method, and in the others if the gap is narrow. A gap is between the last filled and the first empty level there, a defect's included. The smooth cutoff is centred at 570 eV, or 510 eV in HSE06. The cell's size and c/a are free, and it keeps its hexagonal or cubic shape. The cations are in one fixed quasi-random arrangement. Coordinations are Hoppe's effective ones, with their weighted bond lengths. PET-MAD tried each compensating vacancy or guest anion on each site in turn, separately in each stress-free phase. The layered structure is the wurtzite's own cell, relaxed with each column's mean buckling held at zero, so it needn't be a minimum. Rock salt and zinc blende have a quasi-random arrangement of their own. Two cells' levels are lined up by the mean electrostatic potential at their N atoms. There is no vibrational, surface or interface energy.", "known_errors": ["The checks against measurements give mean differences, for r²SCAN+rVV10 unless another method is named. Our marks were set beforehand. A value's is in brackets, and changes between compositions or stresses have to be within 50% of their size, with 80% going the right way.", "The lattice constant a, against AlScN and GaScN films: 0.8% off on 13 values (mark 1%); the changes are 31% off; 9 of 9 go the right way. This met our marks.", "The ratio c/a, against AlScN, AlBN, GaScN and ZnMgO films: 0.9% off on 20 values (mark 1.5%); the changes are 33% off; 12 of 12 go the right way. This met our marks.", "The HSE06 gap, against AlScN, AlBN, AlYN and ZnMgO films: 12% off on 13 values (mark 10%); the changes are 39% off; 7 of 8 go the right way. This missed our marks.", "The dopant's share past which rock salt is lower than wurtzite, against where it first appears in films: 33% off on 4 values (mark 25%). This missed our marks. It's 49% against 35 to 40% in AlScN, 37% against 58% in ZnMgO, and 19% against 30% in AlCrN.", "Other dopants weren't checked, nor the effects of vacancies or strain.", "VASP's r²SCAN+rVV10 differs by 1% on 7 energies (of 339 meV per formula unit on average).", "In undoped crystals, on 33 energies (of 350 meV per formula unit on average), the differences from the RPA are 3% for r²SCAN+rVV10, 5% for r²SCAN, 9% for PBEsol, 6% for LDA and 4% for HSE06.", "A doped cell's stress-free phases are searched twice, the second time harder. So a lower form may remain.", "Another quasi-random arrangement of the dopants changed 36 energies between phases by 5% on average, and 27 meV per formula unit at most."], "energy_over_the_wurtzite_phase_meV_per_formula_unit": {"layered hexagonal (held flat)": {"r²SCAN+rVV10": 70.7, "r²SCAN": 81.2, "PBEsol": 36.3, "LDA": 26.6, "HSE06": 69.9, "methods_agree_on_the_sign": "yes"}, "rock salt": {"r²SCAN+rVV10": 93.3, "r²SCAN": 138.8, "PBEsol": 18.3, "LDA": -4.7, "HSE06": 101.6, "methods_agree_on_the_sign": "no"}, "zinc blende": {"r²SCAN+rVV10": 107.8, "r²SCAN": 106.0, "PBEsol": 103.9, "LDA": 109.2, "HSE06": 110.6, "methods_agree_on_the_sign": "yes"}}, "lowest_of_these": {"r²SCAN+rVV10": "wurtzite", "r²SCAN": "wurtzite", "PBEsol": "wurtzite", "LDA": "rock salt", "HSE06": "wurtzite"}, "changes": {"from": "AlN with Sc on 33.3% of the cation sites, stress-free", "the layered hexagonal (held flat) phase's energy over the wurtzite phase's, in meV per formula unit": {"r²SCAN+rVV10": -4.9, "r²SCAN": -5.1, "PBEsol": -4.4, "LDA": -4.4, "HSE06": -4.2, "methods_agree_on_the_sign": "yes"}, "the rock salt phase's energy over the wurtzite phase's, in meV per formula unit": {"r²SCAN+rVV10": -8.6, "r²SCAN": -8.6, "PBEsol": -8.1, "LDA": -8.0, "HSE06": -7.4, "methods_agree_on_the_sign": "yes"}, "the zinc blende phase's energy over the wurtzite phase's, in meV per formula unit": {"r²SCAN+rVV10": 4.2, "r²SCAN": 3.9, "PBEsol": 5.0, "LDA": 6.0, "HSE06": 3.7, "methods_agree_on_the_sign": "yes"}, "the wurtzite phase's gap, in eV": {"r²SCAN+rVV10": -0.56, "r²SCAN": -0.59, "PBEsol": -0.44, "LDA": -0.43, "HSE06": -0.66, "methods_agree_on_the_sign": "yes"}, "the wurtzite phase's last filled and first empty levels, in eV": {"HSE06": [0.51, -0.15]}}, "phases": {"wurtzite": {"search": "PET-MAD relaxed 91 starts, of which 91 kept this phase, and r²SCAN+rVV10 refined 18.", "r²SCAN+rVV10": {"a_A": 3.273, "c_A": 4.981, "c_over_a": 1.522, "mean_u": 0.3972, "least_and_most_buckling_of_a_column_A": [0.3, 0.61], "volume_per_cation_site_A3": 23.1, "by_element": {"Al": {"coordination": 4.0, "bond_A": 1.909, "bader_charge_e": 2.49}, "Sc": {"coordination": 4.0, "bond_A": 2.079, "bader_charge_e": 1.88}, "Ti": {"coordination": 4.0, "bond_A": 1.939, "bader_charge_e": 1.91}, "N": {"coordination": 3.8, "bond_A": 1.947, "bader_charge_e": -2.28}, "C": {"coordination": 3.6, "bond_A": 2.022, "bader_charge_e": -2.21}}}, "r²SCAN": {"a_A": 3.274, "c_A": 5.002}, "PBEsol": {"a_A": 3.28, "c_A": 4.955}, "LDA": {"a_A": 3.258, "c_A": 4.897}, "gap_eV": {"r²SCAN+rVV10": 3.14, "r²SCAN": 3.16, "PBEsol": 2.75, "LDA": 2.71, "HSE06": 3.92}, "lowest_sites_found": [{"what": "C", "bonded_sites": ["Al", "Sc", "Sc", "Ti"], "nearest_dopant_A": 2.0}]}, "layered hexagonal (held flat)": {"r²SCAN+rVV10": {"a_A": 3.435, "c_A": 4.288, "c_over_a": 1.249, "mean_u": 0.5, "least_and_most_buckling_of_a_column_A": [0.0, 0.0], "volume_per_cation_site_A3": 21.91, "by_element": {"Al": {"coordination": 4.6, "bond_A": 1.979, "bader_charge_e": 2.51}, "Sc": {"coordination": 4.9, "bond_A": 2.112, "bader_charge_e": 1.87}, "Ti": {"coordination": 4.5, "bond_A": 2.005, "bader_charge_e": 1.94}, "N": {"coordination": 4.6, "bond_A": 2.015, "bader_charge_e": -2.29}, "C": {"coordination": 4.6, "bond_A": 2.064, "bader_charge_e": -2.18}}}, "r²SCAN": {"a_A": 3.439, "c_A": 4.295}, "PBEsol": {"a_A": 3.44, "c_A": 4.275}, "LDA": {"a_A": 3.413, "c_A": 4.235}, "gap_eV": {"r²SCAN+rVV10": 1.56, "r²SCAN": 1.58, "PBEsol": 1.18, "LDA": 1.12, "HSE06": 2.35}, "last_filled_and_first_empty_levels'_shifts_from_the_wurtzite_phase_eV": {"HSE06": [0.95, -0.62]}}, "rock salt": {"search": "PET-MAD relaxed 91 starts, of which 91 kept this phase, and r²SCAN+rVV10 refined 11.", "r²SCAN+rVV10": {"a_A": 4.22, "volume_per_cation_site_A3": 18.79, "by_element": {"Al": {"coordination": 5.8, "bond_A": 2.071, "bader_charge_e": 2.52}, "Sc": {"coordination": 5.9, "bond_A": 2.164, "bader_charge_e": 1.89}, "Ti": {"coordination": 5.7, "bond_A": 2.082, "bader_charge_e": 2.0}, "N": {"coordination": 5.8, "bond_A": 2.099, "bader_charge_e": -2.29}, "C": {"coordination": 5.8, "bond_A": 2.081, "bader_charge_e": -2.58}}}, "r²SCAN": {"a_A": 4.226}, "PBEsol": {"a_A": 4.218}, "LDA": {"a_A": 4.183}, "gap_eV": {"r²SCAN+rVV10": 1.28, "r²SCAN": 1.3, "PBEsol": 0.84, "LDA": 0.77, "HSE06": 2.04}, "last_filled_and_first_empty_levels'_shifts_from_the_wurtzite_phase_eV": {"HSE06": [0.76, -1.11]}, "lowest_sites_found": [{"what": "C", "bonded_sites": ["Al", "Al", "Al", "Al", "Sc", "Ti"], "nearest_dopant_A": 2.1}]}, "zinc blende": {"search": "PET-MAD relaxed 91 starts, of which 91 kept this phase, and r²SCAN+rVV10 refined 8.", "r²SCAN+rVV10": {"a_A": 4.54, "volume_per_cation_site_A3": 23.39, "by_element": {"Al": {"coordination": 4.0, "bond_A": 1.914, "bader_charge_e": 2.48}, "Sc": {"coordination": 4.0, "bond_A": 2.075, "bader_charge_e": 1.87}, "Ti": {"coordination": 4.0, "bond_A": 1.946, "bader_charge_e": 1.91}, "N": {"coordination": 3.8, "bond_A": 1.952, "bader_charge_e": -2.26}, "C": {"coordination": 4.0, "bond_A": 1.987, "bader_charge_e": -2.56}}}, "r²SCAN": {"a_A": 4.546}, "PBEsol": {"a_A": 4.54}, "LDA": {"a_A": 4.503}, "gap_eV": {"r²SCAN+rVV10": 2.66, "r²SCAN": 2.68, "PBEsol": 2.26, "LDA": 2.24, "HSE06": 3.37}, "last_filled_and_first_empty_levels'_shifts_from_the_wurtzite_phase_eV": {"HSE06": [-0.07, -0.62]}, "lowest_sites_found": [{"what": "C", "bonded_sites": ["Al", "Al", "Al", "Ti"], "nearest_dopant_A": 2.0}]}}, "r²SCAN+rVV10_structure_of_the_wurtzite_phase": {"cell_A": [[9.818, 0.0, 0.0], [0.0, 11.337, 0.0], [0.0, 0.0, 9.963]], "fractional_positions": {"Al": "0.9996 0.0105 0.0020; 0.1659 0.2437 0.0016; 0.9972 0.1616 0.2527; 0.9940 0.0080 0.5051; 0.1529 0.2536 0.5028; 0.9946 0.1699 0.7534; 0.1632 0.4122 0.7548; 0.1584 0.9281 0.2577; 0.9904 0.4939 0.5126; 0.9956 0.6691 0.7458; 0.1597 0.9213 0.7500; 0.3334 0.1697 0.2624; 0.5067 0.4072 0.2602; 0.5106 0.2484 0.5009; 0.3396 0.4953 0.0068; 0.5023 0.7468 0.9978; 0.5099 0.9198 0.2590; 0.5141 0.7508 0.5070; 0.5058 0.9125 0.7470; 0.8325 0.2458 0.0001; 0.6696 0.1607 0.2588; 0.6743 0.9983 0.5053; 0.8324 0.2484 0.5057; 0.6743 0.1639 0.7484; 0.8296 0.4124 0.7519; 0.6598 0.4973 0.9989; 0.8373 0.9236 0.2588; 0.6763 0.5020 0.5064; 0.8282 0.7521 0.5091; 0.6726 0.6676 0.7533; 0.8393 0.9227 0.7478", "Sc": "0.1605 0.4101 0.2382; 0.9958 0.4959 0.9794; 0.1626 0.7552 0.9982; 0.1599 0.7558 0.4872; 0.3337 0.9982 0.0044; 0.5017 0.2525 0.0006; 0.3382 0.0000 0.4856; 0.3291 0.1648 0.7350; 0.5050 0.4173 0.7389; 0.3426 0.6688 0.2427; 0.3308 0.4939 0.4873; 0.3334 0.6685 0.7440; 0.6698 0.9996 0.9955; 0.8274 0.4093 0.2477; 0.8327 0.7571 0.9892; 0.6670 0.6678 0.2457", "Ti": "0.9898 0.6677 0.2562", "N": "0.9967 0.0040 0.1946; 0.1652 0.2308 0.1936; 0.9933 0.1684 0.4444; 0.1432 0.4126 0.4461; 0.9991 0.0081 0.6943; 0.1467 0.2559 0.6925; 0.9990 0.1729 0.9447; 0.1809 0.4072 0.9528; 0.9909 0.5090 0.1872; 0.9793 0.6559 0.4552; 0.1501 0.9333 0.4456; 0.9972 0.4982 0.7103; 0.1521 0.7582 0.7035; 0.9976 0.6673 0.9335; 0.1541 0.9304 0.9407; 0.3383 0.0034 0.2258; 0.5032 0.2435 0.2138; 0.3306 0.1866 0.4574; 0.5208 0.4111 0.4539; 0.3345 0.9834 0.6978; 0.5158 0.2406 0.6913; 0.3255 0.1695 0.9434; 0.4984 0.4255 0.9451; 0.3471 0.4857 0.2057; 0.5067 0.7686 0.1859; 0.3499 0.6752 0.4579; 0.5224 0.9095 0.4480; 0.3177 0.4920 0.6936; 0.5183 0.7520 0.6956; 0.3414 0.6584 0.9630; 0.5010 0.9029 0.9354; 0.6708 0.0010 0.2070; 0.8324 0.2333 0.1914; 0.6718 0.1622 0.4500; 0.8317 0.4121 0.4583; 0.6712 0.9995 0.6983; 0.8332 0.2494 0.6958; 0.6763 0.1707 0.9367; 0.8146 0.4064 0.9448; 0.6532 0.4917 0.1894; 0.8394 0.7647 0.2001; 0.6716 0.6651 0.4547; 0.8371 0.9170 0.4520; 0.6838 0.5091 0.6950; 0.8332 0.7555 0.7028; 0.6586 0.6586 0.9466; 0.8488 0.9298 0.9353", "C": "0.1529 0.7567 0.2213"}}, "run_times": ["one phase's search with PET-MAD, and its r²SCAN+rVV10 relaxations in our DFT code, 6 runs (96 atoms): 432 to 3,354 s each on 8 vCPUs (Intel Xeon).", "one route's r²SCAN+rVV10 relaxations and elastic bands in our DFT code, with starts and steps from PET-MAD (96 atoms): 566 s on 8 vCPUs (Intel Xeon).", "r²SCAN+rVV10 single points in our DFT code, with a search for lower electronic states and Bader charges (96 atoms): 638 s on 8 vCPUs (AMD EPYC).", "the phases, bands and saddle relaxed again in r²SCAN, in our DFT code, with steps from PET-MAD (96 atoms): 894 s on 8 vCPUs (Intel Xeon).", "r²SCAN single points in our DFT code, with a search for lower electronic states (96 atoms): 421 s on 8 vCPUs (Intel Xeon).", "the phases, bands and saddle relaxed again in PBEsol, in our DFT code, with steps from PET-MAD (96 atoms): 1,698 s on 8 vCPUs (Intel Xeon).", "PBEsol single points in our DFT code, with a search for lower electronic states (96 atoms): 70 s on 8 vCPUs (AMD EPYC 9755).", "the phases, bands and saddle relaxed again in LDA, in our DFT code, with steps from PET-MAD (96 atoms): 612 s on 8 vCPUs (Intel Xeon).", "LDA single points in our DFT code, with a search for lower electronic states (96 atoms): 40 s on 8 vCPUs (AMD EPYC).", "HSE06 single points in our DFT code, with a search for lower electronic states (96 atoms): 57 s on one H100."]}